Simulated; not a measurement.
{"formula": "NaDySe2", "space_group": "R-3m", "property": "point defect", "of": {"defect": "Dy vacancy"}, "method": {"name": "r²SCAN+rVV10 supercell at one k-point, searched from several starting structures in PBEsol, corrected for its size, and set against HSE06's band edges", "program": "VASP 6.6.1, with our DFT code for the band edges and the permittivity, and pydefect 0.10.1 for the correction", "known_error": "This sort of defect wasn't checked systematically, but donors' levels deeper than 0.1 eV were 0.4 eV from measured ones on average, and anion vacancies' 0.6 eV, and localised holes were up to 0.8 eV too deep; formation energies were 0.5 eV off for Schottky and Frenkel pairs, nearly all in halides, and a like calculation of neutral oxygen vacancies was 0.8 eV off."}, "notes": ["Charges from +3 to −3 were calculated, in a supercell of 48 atoms whose images lie 11.0 Å apart. There, at one mean-value k-point, away from Γ, VASP relaxed 32 defect structures with PBEsol, and then, with r²SCAN+rVV10, the best at each charge that the defect held. A relaxation stops, often at its first step in the second functional, once it is predicted to gain under 4 meV more in the first or 8 meV in the second, and that gain is counted. One that runs out of steps may have up to 50 meV left. The size correction (after Kumagai and Oba) uses a static permittivity of 8.8 to 15.2 by axis.", "The remaining notes are on the crystal's structure and ground state.", "Dy is calculated as trivalent, with its 4f electrons held in the core, so their moment and levels are left out. Its PAW file is pslibrary's, regenerated with an added f projector that was set by agreement with VASP.", "The gap in r²SCAN+rVV10 is usually too narrow, but the 4f levels that are left out, above all Pr's and Tb's, can really lie inside a wide gap, and make the real one narrower still."], "caution": "Some of these results are doubtful; see the notes after them.", "values": {"host_band_gap_eV": 2.62, "stable_charges": [3, 2, 1, -2, -3], "further_charges_may_be_stable": true, "transition_levels": [{"charges": "+3/+2", "above_valence_band_eV": 0.15, "below_conduction_band_eV": 2.46}, {"charges": "+2/+1", "above_valence_band_eV": 0.2, "below_conduction_band_eV": 2.42}, {"charges": "+1/-2", "above_valence_band_eV": 0.78, "below_conduction_band_eV": 1.83}, {"charges": "-2/-3", "above_valence_band_eV": 1.2, "below_conduction_band_eV": 1.42, "kind": "hole localised at the defect"}], "formation_energy_with_fermi_level_at_valence_band_top_eV": {"+3": 1.59, "+2": 1.75, "+1": 1.94, "-1": 3.68, "-2": 4.29, "-3": 5.49}, "formation_energy_with_fermi_level_in_mid_gap_eV": 1.56, "growth_for_these_energies": {"favours_the_defect": "most", "chemical_potentials_from_elements_at_0_K_eV": {"Dy": -5.95}, "in_equilibrium_with": ["solid NaSe₃ (structure by analogy)", "solid Na₂Se₃ (structure by analogy)"]}, "opposite_growth": {"chemical_potentials_from_elements_at_0_K_eV": {"Dy": -0.29}, "in_equilibrium_with": ["elemental Na", "solid NaDy₃Se₄ from Alexandria"], "adds_to_formation_energy_eV": 5.66}, "unpaired_electrons_outside_4f_shells": {"+3": 0, "+2": 1, "+1": 0, "-2": 1, "-3": 0}, "capture_of_a_carrier": {"charge_before": -2, "captures": "electron", "zero_phonon_line_eV": 1.42, "relaxation_energy_eV": 0.48, "mean_phonon_energy_meV": 19, "huang_rhys_factor": 25.0, "classical_barrier_to_nonradiative_capture_eV": 0.47, "emission_peak_if_radiative_eV": 0.94, "emission_width_at_300_K_eV": 0.38}}, "structure": {"cell": {"a": 4.103, "c": 20.584}, "sites": [["Na", "3a", 0, 0, 0], ["Dy", "3b", 0, 0, 0.5], ["Se", "6c", 0, 0, 0.2442]], "relaxed_in": "r²SCAN+rVV10", "starting_structure": "a calculated one from the Materials Project"}, "ground_state": {"method": "r²SCAN+rVV10", "program": "our DFT code", "energy_above_hull_meV_per_atom": 0, "magnetic_order_without_4f_moments": "none"}, "notes_on_the_results": {"notes": ["Aligned by the mean electrostatic potential, HSE06's valence-band top lies 0.27 eV below r²SCAN+rVV10's, and its conduction-band bottom 0.16 eV above r²SCAN+rVV10's, whose gap is 2.19 eV with the supercell's settings. The 4f electrons of Dy are held in the core, so any band edge, level or trapping that they would bring is left out. Unless it is said below, a deep level stays put while those edges move, so its depth changes by that edge's shift.", "The level (+1/−2) is where those two charges cross, but the charge 0 may be stable between them, since its hole might trap itself in so polar a crystal, and no distortion that would trap it was calculated. The charge of +1 may not be stable at all, since the state at a charge of 0 may lie lower. At the level (−2/−3) the hole is localised on a single Se (one with 2 Dy and 3 Na neighbours). Its energy is taken from the orbital that it empties, in the distorted cell with that orbital filled, since r²SCAN would spread it out, and moves with the valence-band top from r²SCAN to HSE06.", "At a charge of −3, its 6 nearest Se (at first 2.86 Å away) move about 0.15 Å outwards. At a charge of +1, one Se atom nearby moves 2.4 Å, into the empty site, and then has 4 Se at 2.63 to 2.81 Å. At a charge of +2, with one unpaired electron and 87% of the atoms' spin on two Se, one Se atom nearby moves 2.8 Å, into the empty site, and then has 5 Se at 2.63 to 2.96 Å. At a charge of +3, one Se atom nearby moves 3.2 Å, into the empty site, and then has 5 Se at 2.40 to 2.75 Å. At a charge of −2 the defect has the localised hole. 59% of its orbital is on one Se, with 18% in all on two more Se nearby. The first Se's 2 bonds to Dy, of 2.78 Å, lengthen by 0.11 Å, and its 3 bonds to Na, of 2.86 to 2.94 Å, lengthen by between 0.10 and 0.25 Å. The Se moves 0.18 Å relative to those neighbours.", "At a charge of −1 it or the atoms near it can rearrange, but the best such structure that was found misses being stable by 0.17 eV where it comes nearest: its 6 nearest Se (at first 2.86 Å away) move by up to 0.2 Å outwards and 0.7 Å inwards, and two Se have formed a bond of 2.43 Å.", "At a charge of −2 the defect can capture an electron from the conduction-band bottom, which frees 1.42 eV. The atoms then move, by 3.2 amu^½ Å in mass-weighted distance, and give 0.48 eV to phonons, so the emission peaks at 0.94 eV. Of that relaxation, 0.19 eV is the correction for the cell's size, mostly for the ions' polarisation beyond it. The motion and its forces are only those within the cell. By the forces that set off that motion, the phonons' mean energy is 19 meV, and so the Huang–Rhys factor is 25. That makes the band 0.22 eV wide at half its height in the cold, and 0.38 eV at 300 K. The two states' parabolas cross 0.47 eV up, which is the classical barrier to capture without light. Any error in HSE06's gap passes into these energies. Stiff modes rule the phonons' mean energy, so the Huang–Rhys factor is a lower bound. In our tests in GaN, this method's emission peaks were 0.15 to 0.9 eV too low.", "At a charge of −1 or above, the vacancy's holes can bond the anions around it in many ways. So further starting structures brought those anions together, or moved one towards the empty site. The most promising new structures, if any, were also relaxed in r²SCAN+rVV10, and count where it finds them clearly lower. A still lower one isn't ruled out. That near the valence-band top, and at so high a charge, (+3/+2) and (+2/+1) may not lie in the gap at all, given the error of the correction for the cell's size.", "These further numbers aren't settled. A state at a charge of 0 isn't counted, since this method can't put a further, loosely held hole on the same footing as the trapped first one. If it is counted, then by r²SCAN+rVV10's own states, at +3, +2, +1, 0, −1, −2 and −3, without the trapped one, the metastable (0/−1) lies 0.53 eV above the valence-band top, and (+1/−1) lies 0.87 eV above the valence-band top.", "With the Fermi level at the conduction-band bottom, Na on Dy's site and a distant vacancy of Na together cost 1.0 eV less, so there this vacancy may turn into such a pair.", "With the Fermi level less than 0.79 eV below the conduction-band bottom its energy is below zero, so it would form until it had pushed the Fermi level back.", "The size correction reaches 1.8 eV, so the energy at a charge of −3 is less sure. The level (+3/+2) lies inside r²SCAN's own valence band, and would leave the gap if it moved with that edge to HSE06's. The level (+2/+1) lies inside r²SCAN's own valence band, and would leave the gap if it moved with that edge to HSE06's. The charge +2 is stable by only 0.02 eV, which is within this method's error, so it may not be stable at all. At a charge of +1, +2 and +3 it has in effect become Se on Dy's site beside a vacancy of Se. No barrier to that change was calculated, so a plain vacancy may persist, with other levels. Only the nearest neighbours are listed, so longer bonds may be left out. HSE06 often makes so wide a gap too narrow, by a few tenths of an eV or, in the widest, by over 2 eV, so levels may lie further from one edge or both than is given, and one just inside the true gap may be missed. The edges' error also passes into the formation energies of charged states, and of those with a shallow or localised carrier."]}, "run_times": {"this_property": ["Our DFT code, r²SCAN single point, 2 runs (4 atoms): 6 s (108 k-points) and 8 s (400 k-points) on 4 vCPUs (AMD EPYC).", "Our DFT code, r²SCAN single point with band energies, 3 runs (4 atoms): from 6 s (108 k-points, bands at 8 k-points) to 7 s (196 k-points, bands at 4 k-points) on 4 vCPUs (AMD EPYC), summing to 20 s.", "Our DFT code, HSE06 single point (4 atoms, 108 k-points): 13 s on 16 vCPUs (AMD EPYC).", "Our DFT code, r²SCAN DFPT Γ-point phonons, permittivity and Born charges with their ground state (4 atoms, 108 k-points, 864-point k-mesh for the field's response in a reduced basis, 1,176-point k-mesh for the sum of the electric susceptibility): 4.5 min on 4 vCPUs (AMD EPYC).", "pydefect, finite-size charge corrections, 44 runs: 2 to 4 s each on 4 vCPUs, summing to 1.8 min.", "Its runs, timed or not, include those on the perfect crystal, and any on an element, but not those behind its hull of competing phases."]}}